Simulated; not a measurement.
{"formula": "Sr2PaNpS6", "space_group": "P2_1/c", "property": "Bader charges", "method": {"name": "r²SCAN+rVV10, with Bader's analysis of the density", "program": "our DFT code", "known_error": "In our tests on over 100 crystals, our DFT code's and VASP's mean charges of an element differed by 0.01 e in the median, and by about 0.3 e at most, in perchlorates, where our DFT code's match a calculation with all the electrons."}, "notes": ["A Bader charge is not an oxidation state: in a salt it's usually smaller, and in an alloy it also counts how the atoms share the space.", "Our own script averages the atoms' charges, and gives any maximum of the density on a bond between two like atoms of a non-metal or metalloid to those atoms.", "The values leave out spin–orbit coupling.", "The remaining notes are on the crystal's structure and ground state.", "Few compounds of Pa have been made, so a missing competing phase is likelier than usual.", "A partly filled 5f shell has several states in r²SCAN, and a calculation can end in one that is up to 0.1 eV per atom above the lowest, with another gap and another ranking of the magnetic orders.", "The ground state's moments on neptunium are the spins alone, without the orbital moments that spin–orbit coupling brings. The real moments on neptunium, and their order, may be quite different, or they may vanish.", "r²SCAN puts the filled 5f levels of neptunium too high and the empty ones too low, so the real gap may be much wider than r²SCAN's.", "The ground state's two gaps alone don't show whether spin–orbit coupling has inverted the bands.", "With spin–orbit coupling a gap in r²SCAN+rVV10 is usually too narrow, unless the bands are inverted, so it needn't be nearer the real one than the gap without.", "r²SCAN+rVV10 can choose the wrong magnetic order, or give one to a crystal that really has none."], "caution": "The crystal's structure or ground state is in some doubt; see the notes after the results.", "structure": {"cell": {"a": 6.943, "b": 7.504, "c": 12.284, "beta": 124.12}, "sites": [["Sr", "4e", 0.2803, 0.0821, 0.7524], ["Pa", "2a", 0, 0, 0], ["Np", "2d", 0.5, 0, 0.5], ["S", "4e", 0.1209, 0.0449, 0.2437], ["S", "4e", 0.2467, 0.7006, 0.0673], ["S", "4e", 0.3679, 0.1859, 0.0599]], "relaxed_in": "r²SCAN+rVV10", "starting_structure": "a calculated one from the Alexandria database"}, "values": {"mean_charges_e": {"Sr": 1.57, "Pa": 2.35, "Np": 1.91, "S": -1.23}, "mean_basin_volumes_Å3": {"Sr": 19.4, "Pa": 18.5, "Np": 20.6, "S": 31.2}}, "ground_state": {"method": "r²SCAN+rVV10", "program": "our DFT code", "energy_above_hull_meV_per_atom": 5, "magnetic_order": "ferromagnetic", "kind_of_order_is_decided_in_this_method": false}, "notes_on_the_results": {"notes": ["The remaining notes are on the crystal's structure and ground state.", "The magnetic order is undecided, since the states that were compared may fill their orbitals differently."]}, "run_times": {"this_property": ["Our DFT code, r²SCAN+rVV10 single point with Bader charges (20 atoms, 80 k-points, spin-polarised): 2.5 min on 16 vCPUs (AMD EPYC)."]}}